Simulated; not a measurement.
{"formula": "Fe3Si", "space_group": "R-3m", "property": "the elastic constants, and the bulk, shear and Young's moduli, in a hybrid", "method": {"name": "small strains in a hybrid, starting from the crystal as relaxed in B3LYP", "program": "dft", "run_in": "B3LYP", "in_general": "The crystal is strained slightly along each independent direction, in the hybrid that relaxed it and its own magnetic order. Each cell's atoms are relaxed on a coarse k-mesh, and r²SCAN's change of stress on a fine one corrects for that, except in a magnetic or correlated insulator, or where a strain nearly closes r²SCAN's gap. The moduli are Hill's means at 0 K. The DFT code relaxes the crystal and each strained cell's atoms, and gives the stresses. Our own scripts combine them and fit the constants.", "caveats": ["Those differ slightly, which adds to the error of any difference between the runs, and can by itself fail a check."]}, "caution": "Some of these results are doubtful; see the notes after them.", "structure": {"cell": {"a": 4.032, "c": 21.259}, "sites": [["Fe", "3a", 0, 0, 0], ["Fe", "3b", 0, 0, 0.5], ["Fe", "6c", 0, 0, 0.125], ["Fe", "6c", 0, 0, 0.3752], ["Si", "6c", 0, 0, 0.248]], "relaxed_in": "B3LYP", "starting_structure": "a measured one from the Crystallography Open Database"}, "values": {"bulk_modulus_in_GPa": null, "shear_modulus_in_GPa": null, "Young's_modulus_in_GPa": null}, "notes_on_the_results": {"notes": ["There are no reliable elastic constants in B3LYP. A strained cell lies 1.4 meV per atom higher than it would if its stress were linear in the strain, so the stresses give no reliable elastic constants. That can happen where a strain lets an open shell's orbitals or spins settle into another state, or where the crystal is near an instability.", "A linear fit to the stresses all the same gives, in GPa, C₁₁ = 275, C₁₂ = 89.0, C₁₃ = 35.3, C₃₃ = 191, C₄₄ = 54.6, C₁₄ = −37.9 (atoms relaxed under strains of about 2%, x along a and y in the plane of a and b). Hill's mean of those gives a bulk modulus of 114 GPa and a shear modulus of 67.0 GPa. These numbers may be far off, and don't count as results."]}, "run_times": {"this_calculation": ["r²SCAN relaxation in a fixed cell for the elastic constants, 5 runs (8 atoms, 17×17×17 k-mesh, spin-polarised): from 2.9 min to 14 min (both of those: 3 steps) on 16 vCPUs, summing to 47 min.", "B3LYP relaxation in a fixed cell for the elastic constants, 5 runs (8 atoms, 108 k-points, spin-polarised): from 2.2 min (4 steps) to 6.2 min (5 steps) on 16 vCPUs (AMD EPYC), summing to 23 min.", "r²SCAN single point for the elastic constants, 9 runs (8 atoms, spin-polarised): from 6 s (108 k-points) to 11 s (196 k-points) on 4 vCPUs (AMD EPYC), summing to 81 s.", "r²SCAN single point for the elastic constants, 5 runs (8 atoms, 17×17×17 k-mesh, spin-polarised): 65 s to 2.9 min each on 16 vCPUs (AMD EPYC), summing to 11 min.", "B3LYP single point for the elastic constants, 4 runs (8 atoms, 196 k-points, spin-polarised): 4.2 to 6.1 min each on 16 vCPUs (AMD EPYC), summing to 20 min.", "Together these used 27 vCPU-hours."]}}